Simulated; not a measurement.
{"series": "A free film of a compound in the phase α-PbO₂-type (Pbcn) with (100) faces, 6 layers of cations thick, at its crystal's own lattice, bare", "what_changes": "the compound", "about": "These values are gathered from the members' own records, and the series may have further members that aren't given here. A pair of members is compared in the methods that have both. The methods disagree on it if two put it in opposite orders, each by more than any stated margin, and it's otherwise too close to tell if one is within that margin. Signs are counted likewise. A percentage is null where the mean size is within the margin. Agreement between methods doesn't show that they're right.", "quantities": [{"quantity": "the mean surface energy of its two faces, in J/m²", "methods_and_checks": ["Single points, in VASP unless another code is named, on r²SCAN+rVV10 structures that the learned potential PET-MAD searched, at 0 K with static nuclei. One-shot HSE06 is HSE06's energy and levels on r²SCAN+rVV10's orbitals, without self-consistency. r²SCAN+rVV10's bare surface energies, as means over Wulff shapes, against 17 measured on oxides, nearly all by calorimetry on powders: 28% off on average (our mark is 25%), and 7 are too large in size; the changes between them are 79% off (mark 50%), and 37 of 49 go the right way. This missed our marks. The measurements disagree too: monoclinic ZrO2 has 3.45 J/m² by its heat of solution (Radha et al., 2009), and 1.93 by that of adsorbing water (Drazin and Castro, 2015). r²SCAN+rVV10's shifts of the outer atoms, against 18 from diffraction on TiO2, Al2O3, MgO and ZnO: 64% off on average (our mark is 40%), and 12 are too large in size; 16 of 18 have the right sign. This missed our marks. A search with twice the effort, from another seed, found a lower form, by over 0.02 J/m², in 0 of 40 bare films that keep their phase. The largest gain was 0.00 J/m², or 0% of their mean surface energy. The records give the forms so found, but a film with no such start may have missed as much."], "members": [{"member": "TiO2", "r²SCAN+rVV10": 1.725, "r²SCAN": 1.478, "PBEsol": 1.299, "LDA": 1.511, "one-shot HSE06": 1.283}, {"member": "SnO2", "r²SCAN+rVV10": 2.148, "r²SCAN": 1.918, "PBEsol": 1.721, "LDA": 1.941, "one-shot HSE06": 1.799}, {"member": "GeO2", "r²SCAN+rVV10": 2.103, "r²SCAN": 1.813, "PBEsol": 1.632, "LDA": 1.917, "one-shot HSE06": 1.642}], "agreement": {"margin": 0.02, "all methods": {"on_each_member's_sign": {"agree": 3, "disagree": 0}, "on_each_pair's_order": {"agree": 3, "disagree": 0}}, "r²SCAN against r²SCAN+rVV10": {"on_each_member's_sign": {"agree": 3, "disagree": 0}, "on_each_pair's_order": {"agree": 3, "disagree": 0}, "mean_difference": -0.256, "mean_absolute_difference_as_percent_of_the_mean_size": 12.8, "mean_absolute_difference_in_changes_between_members_as_percent_of_their_mean_size": 14.2}, "PBEsol against r²SCAN+rVV10": {"on_each_member's_sign": {"agree": 3, "disagree": 0}, "on_each_pair's_order": {"agree": 3, "disagree": 0}, "mean_difference": -0.441, "mean_absolute_difference_as_percent_of_the_mean_size": 22.2, "mean_absolute_difference_in_changes_between_members_as_percent_of_their_mean_size": 10.6}, "LDA against r²SCAN+rVV10": {"on_each_member's_sign": {"agree": 3, "disagree": 0}, "on_each_pair's_order": {"agree": 3, "disagree": 0}, "mean_difference": -0.202, "mean_absolute_difference_as_percent_of_the_mean_size": 10.2, "mean_absolute_difference_in_changes_between_members_as_percent_of_their_mean_size": 6.6}, "one-shot HSE06 against r²SCAN+rVV10": {"on_each_member's_sign": {"agree": 3, "disagree": 0}, "on_each_pair's_order": {"agree": 3, "disagree": 0}, "mean_difference": -0.417, "mean_absolute_difference_as_percent_of_the_mean_size": 21.0, "mean_absolute_difference_in_changes_between_members_as_percent_of_their_mean_size": 26.5}}}, {"quantity": "the film's energy over the compound's usual crystal, in meV per cation", "methods_and_checks": ["Single points, in VASP unless another code is named, on r²SCAN+rVV10 structures that the learned potential PET-MAD searched, at 0 K with static nuclei. One-shot HSE06 is HSE06's energy and levels on r²SCAN+rVV10's orbitals, without self-consistency. r²SCAN+rVV10's bare surface energies, as means over Wulff shapes, against 17 measured on oxides, nearly all by calorimetry on powders: 28% off on average (our mark is 25%), and 7 are too large in size; the changes between them are 79% off (mark 50%), and 37 of 49 go the right way. This missed our marks. The measurements disagree too: monoclinic ZrO2 has 3.45 J/m² by its heat of solution (Radha et al., 2009), and 1.93 by that of adsorbing water (Drazin and Castro, 2015). r²SCAN+rVV10's shifts of the outer atoms, against 18 from diffraction on TiO2, Al2O3, MgO and ZnO: 64% off on average (our mark is 40%), and 12 are too large in size; 16 of 18 have the right sign. This missed our marks. A search with twice the effort, from another seed, found a lower form, by over 0.02 J/m², in 0 of 40 bare films that keep their phase. The largest gain was 0.00 J/m², or 0% of their mean surface energy. The records give the forms so found, but a film with no such start may have missed as much."], "members": [{"member": "TiO2", "r²SCAN+rVV10": 455.3, "r²SCAN": 393.4, "PBEsol": 340.0, "LDA": 394.0, "one-shot HSE06": 349.6}, {"member": "SnO2", "r²SCAN+rVV10": 710.8, "r²SCAN": 648.3, "PBEsol": 578.7, "LDA": 642.0, "one-shot HSE06": 620.3}, {"member": "GeO2", "r²SCAN+rVV10": 655.5, "r²SCAN": 588.1, "PBEsol": 529.5, "LDA": 598.0, "one-shot HSE06": 549.1}], "agreement": {"margin": 3.0, "all methods": {"on_each_member's_sign": {"agree": 3, "disagree": 0}, "on_each_pair's_order": {"agree": 3, "disagree": 0}}, "r²SCAN against r²SCAN+rVV10": {"on_each_member's_sign": {"agree": 3, "disagree": 0}, "on_each_pair's_order": {"agree": 3, "disagree": 0}, "mean_difference": -63.9, "mean_absolute_difference_as_percent_of_the_mean_size": 10.5, "mean_absolute_difference_in_changes_between_members_as_percent_of_their_mean_size": 2.2}, "PBEsol against r²SCAN+rVV10": {"on_each_member's_sign": {"agree": 3, "disagree": 0}, "on_each_pair's_order": {"agree": 3, "disagree": 0}, "mean_difference": -124.0, "mean_absolute_difference_as_percent_of_the_mean_size": 20.5, "mean_absolute_difference_in_changes_between_members_as_percent_of_their_mean_size": 6.6}, "LDA against r²SCAN+rVV10": {"on_each_member's_sign": {"agree": 3, "disagree": 0}, "on_each_pair's_order": {"agree": 3, "disagree": 0}, "mean_difference": -62.5, "mean_absolute_difference_as_percent_of_the_mean_size": 10.3, "mean_absolute_difference_in_changes_between_members_as_percent_of_their_mean_size": 4.4}, "one-shot HSE06 against r²SCAN+rVV10": {"on_each_member's_sign": {"agree": 3, "disagree": 0}, "on_each_pair's_order": {"agree": 3, "disagree": 0}, "mean_difference": -101.0, "mean_absolute_difference_as_percent_of_the_mean_size": 16.6, "mean_absolute_difference_in_changes_between_members_as_percent_of_their_mean_size": 6.2}}}, {"quantity": "the film's gap, in eV", "methods_and_checks": ["Single points, in VASP unless another code is named, on r²SCAN+rVV10 structures that the learned potential PET-MAD searched, at 0 K with static nuclei. One-shot HSE06 is HSE06's energy and levels on r²SCAN+rVV10's orbitals, without self-consistency. The crystals' ionisation energies in HSE06, one-shot or self-consistent, against 9 from photoemission on oxides and GaN: 7% off on average (our mark is 10%), and 3 are too large in size; the changes between them are 71% off (mark 50%), and 24 of 27 go the right way. This missed our marks. A search with twice the effort, from another seed, found a lower form, by over 0.02 J/m², in 0 of 40 bare films that keep their phase. The largest gain was 0.00 J/m², or 0% of their mean surface energy. The records give the forms so found, but a film with no such start may have missed as much. One-shot gaps are wider than self-consistent ones by 10% in TiO2, 32% in CeO2, and within 5% of them in our other compounds that had both."], "members": [{"member": "TiO2", "r²SCAN+rVV10": 2.98, "one-shot HSE06": 4.56}, {"member": "SnO2", "r²SCAN+rVV10": 1.68, "one-shot HSE06": 2.71}, {"member": "GeO2", "r²SCAN+rVV10": 2.42, "one-shot HSE06": 3.59}], "agreement": {"margin": 0.05, "one-shot HSE06 against r²SCAN+rVV10": {"on_each_member's_sign": {"agree": 3, "disagree": 0}, "on_each_pair's_order": {"agree": 3, "disagree": 0}, "mean_difference": 1.26, "mean_absolute_difference_as_percent_of_the_mean_size": 53.4, "mean_absolute_difference_in_changes_between_members_as_percent_of_their_mean_size": 42.3}}}, {"quantity": "the crystal's ionisation energy through the film's faces, as their mean, in eV", "methods_and_checks": ["Single points, in VASP unless another code is named, on r²SCAN+rVV10 structures that the learned potential PET-MAD searched, at 0 K with static nuclei. One-shot HSE06 is HSE06's energy and levels on r²SCAN+rVV10's orbitals, without self-consistency. The crystals' ionisation energies in HSE06, one-shot or self-consistent, against 9 from photoemission on oxides and GaN: 7% off on average (our mark is 10%), and 3 are too large in size; the changes between them are 71% off (mark 50%), and 24 of 27 go the right way. This missed our marks. A search with twice the effort, from another seed, found a lower form, by over 0.02 J/m², in 0 of 40 bare films that keep their phase. The largest gain was 0.00 J/m², or 0% of their mean surface energy. The records give the forms so found, but a film with no such start may have missed as much. One-shot gaps are wider than self-consistent ones by 10% in TiO2, 32% in CeO2, and within 5% of them in our other compounds that had both."], "members": [{"member": "TiO2", "r²SCAN+rVV10": 8.17, "one-shot HSE06": 8.83}, {"member": "SnO2", "r²SCAN+rVV10": 8.93, "one-shot HSE06": 9.78}, {"member": "GeO2", "r²SCAN+rVV10": 9.27, "one-shot HSE06": 10.11}], "agreement": {"margin": 0.05, "one-shot HSE06 against r²SCAN+rVV10": {"on_each_member's_sign": {"agree": 3, "disagree": 0}, "on_each_pair's_order": {"agree": 3, "disagree": 0}, "mean_difference": 0.783, "mean_absolute_difference_as_percent_of_the_mean_size": 8.9, "mean_absolute_difference_in_changes_between_members_as_percent_of_their_mean_size": 17.3}}}, {"quantity": "the mean surface stress, in N/m", "methods_and_checks": ["Single points, in VASP unless another code is named, on r²SCAN+rVV10 structures that the learned potential PET-MAD searched, at 0 K with static nuclei. One-shot HSE06 is HSE06's energy and levels on r²SCAN+rVV10's orbitals, without self-consistency. It hasn't been checked against measurements. A search with twice the effort, from another seed, found a lower form, by over 0.02 J/m², in 0 of 40 bare films that keep their phase. The largest gain was 0.00 J/m², or 0% of their mean surface energy. The records give the forms so found, but a film with no such start may have missed as much."], "members": [{"member": "TiO2", "r²SCAN+rVV10": -3.56}, {"member": "SnO2", "r²SCAN+rVV10": -1.87}, {"member": "GeO2", "r²SCAN+rVV10": -2.94}]}]}